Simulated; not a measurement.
{"formula": "Ba2PuTaO6", "space_group": "C2/m", "property": "altermagnetism and spin splitting", "method": {"name": "r²SCAN+U (U = 1 eV on Pu)", "program": "dft", "known_error": "Its classing of a given order agreed with a second analysis for all 137 antiferromagnets in our tests, so it is as sure as the calculated order and structure."}, "notes": ["The values leave out spin–orbit coupling.", "The remaining notes are on the crystal's structure and ground state.", "The moments on plutonium are the spins alone, without the orbital moment, which opposes the spin and is usually as large or larger. The real moments on plutonium, and their order, may be quite different, or they may vanish. With five 5f electrons plutonium's real moment is about 1 μB at most, and with six it is zero, so a larger spin here doesn't mean a larger real moment.", "With spin–orbit coupling a gap in r²SCAN+U is usually too narrow, so it needn't be nearer the real one than the gap without.", "r²SCAN+U can choose the wrong magnetic order, or give one to a crystal that really has none."], "values": {"is_altermagnet": false, "largest_spin_moment_within_a_sphere_μB": 4.34}, "structure": {"cell": {"a": 10.496, "b": 6.026, "c": 6.093, "beta": 125.04}, "sites": [["Ba", "4i", 0.2487, 0, 0.7438], ["Pu", "2a", 0, 0, 0], ["Ta", "2d", 0, 0.5, 0.5], ["O", "4i", 0.2714, 0, 0.2109], ["O", "8j", 0.0327, 0.2664, 0.3038]], "relaxed_in": "r²SCAN+U (U = 1 eV on Pu)", "starting_structure": "a calculated one from the Open Quantum Materials Database"}, "ground_state": {"method": "r²SCAN+U", "program": "dft", "energy_above_hull_meV_per_atom": 0, "magnetic_order": "antiferromagnetic"}, "notes_on_the_results": {"notes": ["In the calculated order, spins are parallel out to 6.05 Å, and opposed in all of the Pu–Pu pairs at 6.09 Å and in all at 8.57 Å. The real crystal's pattern can be another.", "It isn't an altermagnet, since a translation takes one spin's atoms to the other's, which makes the two spins' bands the same at every k-point. None of the orders that were searched is one."]}}